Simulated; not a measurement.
{"formula": "ZrTe2", "space_group": "P-3m1", "property": "Seebeck coefficient against doping and temperature", "of": {"carriers": "electrons"}, "method": {"name": "Boltzmann equation at a constant relaxation time, on HSE06's bands with spin–orbit coupling, as our own script fitted them to its levels and r²SCAN's", "program": "The DFT code and BoltzTraP2 26.3.1", "known_error": "In our tests on five undoped semimetals at 300 K, it had the wrong sign in two, and missed the measured coefficients by 8 to 79 μV/K, while it gave another, Fe₂VAl, a false gap of about 1 eV. Our only test on a doped crystal whose bands overlap by over 0.1 eV in r²SCAN was Cu₃SbSe₄, which is really a semiconductor, and there it missed measured coefficients by up to 370 μV/K."}, "notes": ["BoltzTraP2 interpolated the bands from 805 k-points that symmetry leaves distinct, and misses further points near the edges by about 1 meV.", "Each mass is that of one parabolic band with as many electrons and the same conductivity or Seebeck coefficient. Those are of the electrons alone, and count the undoped crystal's own among them.", "The values without an axis are for grains of all orientations side by side.", "While one sign of carrier conducts, the coefficient depends on how the relaxation time changes with energy, and not on its length. The second set of values has scattering in proportion to the density of states, which in doped crystals missed measurements by more, nearly always falling short, and sometimes had the wrong sign. Among undoped semimetals it had the measured sign in CoSi, NbP, NbAs and TaAs, but on r²SCAN's bands not in Fe₂VAl.", "Doping only moves the Fermi level in the static crystal's bands, which is crude at 10²¹ per cm³. Phonon drag and polarons are left out, and whether the crystal can be so doped or so heated isn't calculated."], "caution": "Some of these results are doubtful; see the notes after them.", "values": {"net_doping_per_cm3": [1e+18, 1e+19, 1e+20, 1e+21], "seebeck_coefficient_microvolt_per_K": {"300 K": [-16, -16, -18, -27], "600 K": [-29, -29, -33, -46], "900 K": [-35, -36, -40, -59]}, "seebeck_coefficient_with_scattering_by_density_of_states_microvolt_per_K": {"300 K": [13, 13, 11, 0], "600 K": [32, 32, 29, 0], "900 K": [40, 39, 37, 7]}, "seebeck_coefficient_by_axis_microvolt_per_K": {"a": {"300 K": [-18, -18, -20, -30], "600 K": [-33, -33, -37, -50], "900 K": [-42, -42, -47, -64]}, "c": {"300 K": [-5, -5, -5, -1], "600 K": [0, 0, -2, -4], "900 K": [11, 11, 8, -4]}}, "conductivity_over_relaxation_time_1e18_per_ohm_m_s": {"300 K": [62, 62, 65, 95], "600 K": [64, 65, 67, 96], "900 K": [68, 69, 71, 97]}, "conductivity_over_relaxation_time_by_axis_1e18_per_ohm_m_s": {"a": {"300 K": [81, 82, 85, 130], "600 K": [85, 85, 88, 130], "900 K": [90, 91, 94, 130]}, "c": {"300 K": [23, 23, 24, 25], "600 K": [24, 24, 24, 25], "900 K": [25, 25, 25, 25]}}, "undoped_seebeck_coefficient_microvolt_per_K": {"300 K": -16, "600 K": -29, "900 K": -35}, "undoped_seebeck_coefficient_with_scattering_by_density_of_states_microvolt_per_K": {"300 K": 13, "600 K": 32, "900 K": 40}, "undoped_seebeck_coefficient_by_axis_microvolt_per_K": {"a": {"300 K": -18, "600 K": -33, "900 K": -42}, "c": {"300 K": -5, "600 K": 0, "900 K": 11}}, "undoped_conductivity_over_relaxation_time_1e18_per_ohm_m_s": {"300 K": 62, "600 K": 64, "900 K": 68}, "undoped_conductivity_over_relaxation_time_by_axis_1e18_per_ohm_m_s": {"a": {"300 K": 81, "600 K": 85, "900 K": 90}, "c": {"300 K": 23, "600 K": 24, "900 K": 25}}, "undoped_carriers_of_each_sign_per_cm3": {"300 K": 3.4e+20, "600 K": 3.7e+20, "900 K": 4.3e+20}, "fermi_level_above_the_conduction_band_bottom_eV": {"300 K": [0.15, 0.15, 0.17, 0.29], "600 K": [0.14, 0.14, 0.16, 0.28], "900 K": [0.12, 0.12, 0.14, 0.27]}, "conductivity_mass_in_electron_masses": {"300 K": [0.38, 0.38, 0.39, 0.45], "600 K": [0.41, 0.41, 0.41, 0.46], "900 K": [0.43, 0.43, 0.44, 0.48]}, "seebeck_mass_in_electron_masses": {"300 K": [1.2, 1.2, 1.2, 1.7], "600 K": [1.3, 1.3, 1.4, 1.6], "900 K": [1.4, 1.4, 1.4, 1.5]}, "highest_power_factor_over_relaxation_time_1e10_W_per_m_K2_s": {"300 K": 6.9, "600 K": 20, "900 K": 34}, "doping_at_that_power_factor_per_cm3": {"300 K": 1e+21, "600 K": 1e+21, "900 K": 1e+21}, "seebeck_coefficient_at_that_power_factor_microvolt_per_K": {"300 K": -27, "600 K": -46, "900 K": -59}, "overlap_of_these_bands_eV": 0.67}, "structure": {"cell": {"a": 3.991, "c": 6.723}, "sites": [["Zr", "1a", 0, 0, 0], ["Te", "2d", "1/3", "2/3", 0.2631]], "relaxed_in": "r²SCAN+rVV10", "starting_structure": "a calculated one from the Materials Project"}, "ground_state": {"method": "r²SCAN+rVV10", "program": "dft", "energy_above_hull_meV_per_atom": 0, "magnetic_order": "none"}, "notes_on_the_results": {"notes": ["The bands are r²SCAN's, corrected by a fit to HSE06's own levels at 61 k-points. Near the edges the fit misses a point that is left out of it by about 3 meV, on average.", "The bands have an overlap of 0.67 eV, against an overlap of 0.73 eV in r²SCAN with spin–orbit coupling. A narrow gap or an overlap can change much with the method, and these results with it.", "Within 0.3 eV of their bottom, the conduction bands have minima at L (3 valleys). Valleys with a barrier of under 15 meV between them count as one.", "If the real crystal has a gap, even HSE06 may leave it too narrow or closed, since the structure was relaxed without one, which can move the bonds that set it.", "The undoped crystal's own electrons and holes change the coefficient by 10 μV/K or more up to 10²¹ per cm³ at 300 K, up to 10²¹ at 600 K and up to 10²¹ at 900 K, and the second set's often at heavier doping and lower temperature too. Those values hang on the overlap, and on giving electrons and holes the same relaxation time.", "The undoped values hang on the overlap, and the coefficient above all on the assumption that electrons and holes have the same relaxation time. At 300, 600 and 900 K the two sets disagree even in its sign, so the bands alone don't settle it.", "The highest power factor is sought among the dopings of 10¹⁷ to 10²¹ per cm³ that give the coefficient the carriers' own sign, and leave the Fermi level within 0.5 eV of the overlap. At 300, 600 and 900 K it is still rising at one of those limits. At 300, 600 and 900 K its coefficient is under 100 μV/K in size, so the carriers' own conduction of heat would leave a poor thermoelectric.", "The remaining notes are on the crystal's structure and ground state.", "Spin–orbit coupling takes the ground state's density of states at the Fermi level from 0.20 to 0.26 per eV per atom."]}, "run_times": {"this_property": ["r²SCAN single point, 2 runs (3 atoms): 2 s (144 k-points) and 10 s (2,890 k-points) on 4 vCPUs (AMD EPYC).", "r²SCAN single point with band energies, 2 runs (3 atoms, 576 k-points): 5 s (bands at 21 k-points) and 7 s (bands at 320 k-points) on 4 vCPUs.", "r²SCAN single point with band energies (3 atoms, 576 k-points, bands at 943 k-points): 8 s on 16 vCPUs (AMD EPYC).", "r²SCAN+SOC single point with band energies, 5 runs (3 atoms, 648 k-points): from 15 s (bands at 54 k-points) to 30 s (bands at 252 k-points) on 16 vCPUs, summing to 1.9 min.", "r²SCAN+SOC single point with band energies, 4 runs (3 atoms, 648 k-points): from 20 s (bands at 13 k-points) to 41 s (bands at 40 k-points) on 4 vCPUs, summing to 1.8 min.", "Gaussian-process model of a hybrid's correction to the bands, 3 runs: 1 to 2 s each on 4 vCPUs (AMD EPYC), summing to 5 s.", "HSE06+SOC single point with band energies, 2 runs (3 atoms, 81 k-points, light settings): 4.6 min (bands at 20 k-points) and 4.7 min (bands at 28 k-points) on 16 vCPUs (AMD EPYC).", "BoltzTraP2, band interpolation and Boltzmann transport (3 atoms, 6 bands, 805 irreducible k-points): 39 s on 4 vCPUs (AMD EPYC).", "BoltzTraP2, band interpolation and search for valleys (3 atoms, 6 bands, 805 irreducible k-points): 36 s on 4 vCPUs (AMD EPYC).", "Together these used 3.2 vCPU-hours."]}}